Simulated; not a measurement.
{"formula": "Cs2Pt", "space_group": "P6_3/mmc", "property": "effective masses", "method": {"name": "r²SCAN without spin–orbit coupling or phonons, as the bare bands' conductivity masses, averaged over each edge's carriers at 300 K", "program": "The DFT code and BoltzTraP2 26.3.1", "known_error": "We have no test on bands as narrow as its holes', whose masses depend strongly on the functional, and whose real carriers often hop as small polarons, while in our tests the electrons' masses of 12 semiconductors were 8% off HSE06's."}, "notes": ["A carrier's mass is the harmonic mean over directions.", "The distance to the next band is the least at one k-point, among the states within 0.1 eV of the edge.", "Spin–orbit coupling on its heavy atoms can change the masses markedly.", "Spin–orbit coupling splits a degenerate valence top, and can make the holes' density-of-states mass lighter.", "Coordinates of k are in the reciprocal axes of the conventional cell.", "The remaining notes are on the crystal's structure and ground state.", "A real form can lie above another if it is made at high pressure or temperature. DFT can also misrank two forms, as r²SCAN puts rutile above anatase, and hcp Co above bcc.", "In an intermetallic compound, boride, carbide or silicide of a transition metal, the gap in r²SCAN can be too wide as well as too narrow.", "With spin–orbit coupling a gap in r²SCAN is usually too narrow, so it needn't be nearer the real one than the gap without."], "caution": "Some of these results are doubtful; see the notes after them.", "values": {"electron_mass_mₑ": 0.54, "electron_masses_by_direction_mₑ": {"in the ab plane": 1.0, "along c": 0.28}, "electron_density_of_states_mass_mₑ": 4.6, "effective_density_of_conduction_states_at_300_K_per_cm3": 2.5e+20, "conduction_bottom_at": "near k = (0.28, 0, 0.46)", "distance_to_the_next_conduction_band_eV": 0.0, "hole_mass_mₑ": 7.7, "hole_masses_by_direction_mₑ": {"in the ab plane": 14, "along c": 4.2}, "hole_density_of_states_mass_mₑ": 20, "effective_density_of_valence_states_at_300_K_per_cm3": 2.3e+21, "valence_top_at": "Γ", "distance_to_the_next_valence_band_eV": 0.0}, "structure": {"cell": {"a": 5.776, "c": 7.898}, "sites": [["Cs", "2a", 0, 0, 0], ["Cs", "2c", "1/3", "2/3", 0.25], ["Pt", "2d", "1/3", "2/3", 0.75]], "relaxed_in": "r²SCAN", "starting_structure": "a calculated one from the Materials Project"}, "ground_state": {"method": "r²SCAN", "program": "dft", "energy_above_hull_meV_per_atom": 66, "magnetic_order": "none"}, "notes_on_the_results": {"notes": ["Two bands meet at the valence top.", "HSE06 puts the valence top near k = (0.25, 0, 0.33), so the holes' masses may differ from these.", "The remaining notes are on the crystal's structure and ground state.", "Another structure of this formula, one from our own calculations in space group Pnma, lies 35 meV per atom below the crystal."]}, "run_times": {"this_property": ["r²SCAN single point with band energies, 3 runs (6 atoms, 48 k-points): from 5 s (bands at 1 k-point) to 16 s (bands at 172 k-points) on 4 vCPUs (AMD EPYC), summing to 29 s.", "r²SCAN single point with band energies, 4 runs (6 atoms, 48 k-points): from 7 s (bands at 236 k-points) to 9 s (bands at 320 k-points) on 16 vCPUs (AMD EPYC), summing to 32 s.", "BoltzTraP2, band interpolation and Boltzmann transport (6 atoms, 12 bands, 649 irreducible k-points): 45 s on 4 vCPUs (AMD EPYC).", "Together these used 13 vCPU-minutes."]}}